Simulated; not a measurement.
{"formula": "Tl2Sc2ZrSe6", "space_group": "C2/m", "property": "refractive index and optical absorption", "method": {"name": "r²SCAN+rVV10 by independent particles, moved to HSE06's gap, without excitons, local fields, phonons or spin–orbit coupling", "program": "dft", "known_error": "In our tests on 54 crystals with direct gaps over 1.2 eV, it missed the refractive index measured below the gap by 3% on average, while Abbe numbers were about a quarter too high, and absorption near the edge was often only half the measured."}, "notes": ["If p, d or f levels of Tl form a band edge, spin–orbit coupling mixes them, which can brighten a weak or forbidden transition, though not one that parity forbids, and can shrink the spread between polarisations.", "The onsets share the error of HSE06's gap. In our tests on 150 semiconductors to which it gave 1 to 4 eV, HSE06 missed the measured gap by 0.3 eV on average, and was up to about 1 eV too narrow in ionic ones.", "Coordinates of k are in the reciprocal axes of the conventional cell.", "The remaining notes are on the crystal's structure and ground state.", "Without spin–orbit coupling, a narrow gap in r²SCAN+rVV10 of a compound of Sb, Te, Hg or Tl can be too wide as well as too narrow."], "caution": "Some of these results are doubtful; see the notes after them.", "structure": {"cell": {"a": 6.696, "b": 11.621, "c": 8.051, "beta": 106.19}, "sites": [["Tl", "4g", 0, 0.166, 0], ["Sc", "4h", 0, 0.3321, 0.5], ["Zr", "2c", 0, 0, 0.5], ["Se", "4i", 0.2676, 0, 0.3023], ["Se", "8j", 0.233, 0.1647, 0.6976]], "relaxed_in": "r²SCAN+rVV10", "starting_structure": "a calculated one from the Alexandria database"}, "values": {"refractive_index_at_long_wavelengths": 2.88, "electronic_permittivity": 8.28, "refractive_index_at_589_nm": 3.43, "refractive_index_at_589_nm_by_polarisation": {"nearly perpendicular to the bc plane": 3.37, "along b": 3.44, "at 8° from c": 3.49}, "birefringence_at_long_wavelengths": 0.03, "birefringence_at_589_nm": 0.125, "abbe_number": null, "onset_of_direct_absorption_at_1_per_μm_eV": 2.15, "onset_above_band_gap_eV": 0.84, "onset_of_direct_absorption_at_10_per_μm_eV": 2.49, "direct_absorption_at_589_nm_per_μm": 0.38, "efficiency_of_an_ideal_solar_cell_0.5_μm_thick_by_direct_absorption_percent": 10.9}, "ground_state": {"method": "r²SCAN+rVV10", "program": "dft", "energy_above_hull_meV_per_atom": 1, "magnetic_order": "none"}, "notes_on_the_results": {"notes": ["Every transition is moved up by 0.46 eV, which makes the least direct gap 1.97 eV, as in HSE06. The band gap in HSE06 is 1.31 eV, and without phonons nothing is absorbed between the two.", "The transition across r²SCAN+rVV10's least direct gap, at the zone-boundary point k = (0, 0, 0.5), is weak: its Kane energy 2|p|²/m is 0.14 eV, as a mean over polarisations. The first transition at that point whose mean Kane energy is 1 eV or more lies 0.52 eV higher.", "Some polarisation reaches 1 per μm at 2.11 eV, and at 2.26 eV all of them do, a spread of 0.15 eV. The first polarisation lies perpendicular to the ab plane and the last along a, 90° apart.", "Up to 9 eV, the mean ε₂, smoothed by 0.1 eV, has peaks of 12 at 3.2 eV and 12 at 5.2 eV.", "Light of 589 nm lies above the direct gap, so the index there is the real part of a complex one, which we haven't tested and which can change fast with the wavelength. The mean index rises by 0.6889 from 656 to 486 nm, for an Abbe number of 3.5, which doesn't count, since the crystal absorbs at or near those wavelengths.", "Sunlight (AM1.5G) offers 35.6 mA/cm² above the band gap of 1.31 eV, of which a film 500 nm thick on a mirror, with no reflection at its front, absorbs 12.1 by direct transitions. With only the radiative loss of a perfect absorber with that gap, a film's efficiency would be 10.9%. With so indirect a gap a real film also absorbs with a phonon's help, as silicon does, and could be far more efficient.", "Spin–orbit coupling, which is left out, narrows the least direct gap by 0.08 eV, and may move the onsets by as much."]}, "run_times": {"this_property": ["HSE06 single point with band energies (11 atoms, 48 k-points, bands at 5 k-points): 34 s on 16 vCPUs (Intel Xeon).", "r²SCAN+rVV10 single point with independent-particle optics (11 atoms, 80 k-points, 148 bands, k·p interpolation between the k-points): 1.7 min on 4 vCPUs (Intel Xeon).", "r²SCAN+rVV10 single point with independent-particle optics (11 atoms, 80 k-points, 1 k-point for the optics, 36 empty bands): 61 s on 4 vCPUs (Intel Xeon).", "Together these used 20 vCPU-minutes."]}}